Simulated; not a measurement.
{"formula": "Nb2MoO6", "space_group": "P2/c", "property": "effective masses", "method": {"name": "r²SCAN+U without spin–orbit coupling or phonons, as the bare bands' conductivity masses, averaged over each edge's carriers at 300 K", "program": "The DFT code and BoltzTraP2 26.3.1", "known_error": "We have no test on magnets, whose masses depend strongly on the functional and the U."}, "notes": ["A carrier's mass is the harmonic mean over directions.", "The distance to the next band is the least at one k-point, among the states within 0.1 eV of the edge.", "The moments are held in their order, which a real crystal may have lost at 300 K. Another order, even of nearly the same energy, can halve or double a heavy mass.", "Values are capped at 50 mₑ. A heavier mass is only rough, and the interpolation's noise can make it far too light.", "These masses can depend strongly on the U, and with the same U two codes differed by a quarter in one of our tests. Real carriers in such a crystal may hop as small polarons, which are left out.", "The remaining notes are on the crystal's structure and ground state.", "The gap in r²SCAN+U may be too narrow, but a U on Mo or W can also open a gap in a crystal that is really a metal.", "r²SCAN+U can choose the wrong magnetic order, or give one to a crystal that really has none."], "caution": "Some of these results are doubtful; see the notes after them.", "structure": {"cell": {"a": 4.603, "b": 9.051, "c": 5.152, "beta": 90.23}, "sites": [["Nb", "2e", 0, 0.0673, 0.25], ["Nb", "2e", 0, 0.4071, 0.25], ["Mo", "2f", 0.5, 0.7454, 0.25], ["O", "4g", 0.229, 0.2511, 0.4075], ["O", "4g", 0.2323, 0.4279, 0.9251], ["O", "4g", 0.2465, 0.0845, 0.9141]], "relaxed_in": "r²SCAN+U (U = 2.7 eV on Mo)", "starting_structure": "a calculated one from the Alexandria database"}, "values": {"electron_mass_mₑ": 2.1, "electron_masses_by_direction_mₑ": {"at 17° from the normal to the ab plane": 1.2, "at 17° from a": 2.1, "along b": 7.8}, "electron_density_of_states_mass_mₑ": 2.8, "effective_density_of_conduction_states_at_300_K_per_cm3": 1.2e+20, "distance_to_the_next_conduction_band_of_its_spin_eV": 0.03, "hole_mass_mₑ": 2.8, "hole_masses_by_direction_mₑ": {"at 14° from the normal to the ab plane": 1.3, "at 14° from a": 3.7, "along b": "over 50"}, "hole_density_of_states_mass_mₑ": 4.3, "effective_density_of_valence_states_at_300_K_per_cm3": 2.2e+20, "distance_to_the_next_valence_band_of_its_spin_eV": 0.01}, "ground_state": {"method": "r²SCAN+U", "program": "dft", "energy_above_hull_meV_per_atom": 71, "magnetic_order": "antiferromagnetic", "kind_of_order_is_decided_in_this_method": false}, "notes_on_the_results": {"notes": ["Holes: 1.28 mₑ at 14° from the normal to the ab plane, 3.67 at 14° from a and 3100 along b, with a harmonic mean of 2.84. Their density-of-states mass, with all bands and valleys, is 4.30 mₑ. At the edge's own wavevector, the next band of its spin lies 0.07 eV lower. Among the states within 0.1 eV of the edge, that vertical distance falls to about 0.01 eV.", "The gap of these bands, 0.46 eV, is well under HSE06's, 1.01, but HSE06 can overstate the gaps of such compounds, so either may be the nearer.", "The real crystal may be a metal, without these band edges.", "The magnetic cell is twice as large as the crystal's primitive cell. That folds the bands, so the next band can be the same one, brought from another wavevector.", "The remaining notes are on the crystal's structure and ground state.", "The crystal's relaxation began in space group P-31m with 9 atoms in the primitive cell, and didn't keep that symmetry.", "The lowest calculated mixture of competing phases rests on the fitted energy of Mo, with which that metal's compounds are usually off by 0.1 eV for each of its atoms, and seldom by over 0.3. Alloys and other metal-rich compounds of Mo are left out in r²SCAN+U, and one of them might lower the mixture.", "The magnetic order is undecided, since the lowest states are too close to rank with confidence.", "Against the structure on which the magnetic orders were first compared, the lowest one's relaxation strains the crystal by up to 1.0% and shifts atoms by up to 0.14 Å."]}, "run_times": {"this_property": ["r²SCAN+U single point with band energies, 7 runs (36 atoms, 396 k-points, spin-polarised): from 75 s (bands at 1 k-point) to 3.9 min (bands at 320 k-points) on 16 vCPUs (AMD EPYC), summing to 17 min.", "BoltzTraP2, band interpolation and Boltzmann transport (36 atoms, 16 bands, 554 irreducible k-points): 25 s on 4 vCPUs (AMD EPYC).", "Together these used 4.6 vCPU-hours."]}}